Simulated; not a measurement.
{"formula": "MoNi2Rh", "space_group": "Pmmn", "property": "Bader charges", "method": {"name": "r²SCAN, with Bader's analysis of the density", "program": "our DFT code", "known_error": "In our tests on over 100 crystals, our DFT code's and VASP's mean charges of an element differed by 0.01 e in the median, and by about 0.3 e at most, in perchlorates, where our DFT code's match a calculation with all the electrons."}, "notes": ["A Bader charge is not an oxidation state: in a salt it's usually smaller, and in an alloy it also counts how the atoms share the space.", "Our own script averages the atoms' charges, and gives any maximum of the density on a bond between two like atoms of a non-metal or metalloid to those atoms.", "Electrons between the atoms, as in an electride, count as an atom's unless the density has a maximum there."], "caution": "The crystal's structure or ground state is in some doubt; see the notes after the results.", "values": {"mean_charges_e": {"Mo": 0.88, "Ni": -0.16, "Rh": -0.56}, "mean_basin_volumes_Å3": {"Mo": 12.8, "Ni": 11.0, "Rh": 14.9}}, "structure": {"origin_choice": 2, "cell": {"a": 4.245, "b": 5.167, "c": 4.533}, "sites": [["Mo", "2a", 0.25, 0.25, 0.1644], ["Ni", "4e", 0.25, 0.0001, 0.6542], ["Rh", "2b", 0.25, 0.75, 0.1653]], "relaxed_in": "r²SCAN", "starting_structure": "a calculated one from the Alexandria database"}, "ground_state": {"method": "r²SCAN", "program": "our DFT code", "energy_above_hull_meV_per_atom": 30, "magnetic_order": "none"}, "notes_on_the_results": {"notes": ["The remaining notes are on the crystal's structure and ground state.", "The crystal lies 30 meV per atom above another structure of this formula, one built by analogy with a form of MoNi₂Ir, in space group Pnma."]}, "run_times": {"this_property": ["Our DFT code, r²SCAN single point with Bader charges (8 atoms, 864 k-points): 71 s on 4 vCPUs (Intel Xeon)."]}}